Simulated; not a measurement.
{"formula": "Sr2MgAs2", "space_group": "Ibam", "property": "spin–orbit splittings at the band edges", "method": {"name": "r²SCAN with spin–orbit coupling", "program": "dft", "known_error": "In our tests on 11 semiconductors with no atom heavier than tellurium, r²SCAN's split-off energies were typically 5% under the measured ones (in Carrier and Wei, arXiv:cond-mat/0403409), while its gaps are usually too narrow, and its spin splittings have had only one test against measurement (Sakano et al., arXiv:1205.3005)."}, "notes": ["The bands, and so the gap, were made self-consistent with spin–orbit coupling, with no atom moved.", "The crystal has an inversion, which with time reversal keeps every level twofold, so no band's spins are split.", "Coordinates of k are in the reciprocal axes of the conventional cell.", "The remaining notes are on the crystal's structure and ground state.", "The gap in r²SCAN+rVV10 is typically 20 to 30% too narrow, by our tests."], "values": {"r²SCAN_gap_without_the_coupling_eV": 1.61, "r²SCAN_gap_with_the_coupling_eV": 1.6, "valence_top_at": "zone-boundary point k = (0, 1, 0)", "conduction_bottom_at": "zone-boundary point k = (0, 1, 0)", "valence_spin_splitting_meV": 0, "valence_spin_splitting_coefficient_α_eV_Å": 0, "conduction_spin_splitting_meV": 0, "conduction_spin_splitting_coefficient_α_eV_Å": 0}, "structure": {"cell": {"a": 6.97, "b": 12.662, "c": 6.384}, "sites": [["Sr", "8j", 0.1719, 0.3568, 0], ["Mg", "4a", 0, 0, 0.25], ["As", "8j", 0.2238, 0.1126, 0]], "relaxed_in": "r²SCAN+rVV10", "starting_structure": "a calculated one from the Alexandria database"}, "ground_state": {"method": "r²SCAN+rVV10", "program": "dft", "energy_above_hull_meV_per_atom": 26, "magnetic_order": "none"}, "notes_on_the_results": {"notes": ["Without the coupling, neither edge is a threefold level that lies clear of the other bands, so no split-off energy is given.", "The remaining notes are on the crystal's structure and ground state.", "The crystal lies 26 meV per atom above another structure of this formula, one from OQMD in space group Cmc2_1."]}, "run_times": {"this_property": ["r²SCAN single point, 2 runs (10 atoms): 6 s (32 k-points) and 13 s (147 k-points) on 4 vCPUs (AMD EPYC).", "r²SCAN single point with band energies, 2 runs (10 atoms, 32 k-points): 9 s (bands at 4 k-points) and 22 s (bands at 61 k-points) on 4 vCPUs (AMD EPYC).", "r²SCAN+SOC single point with band energies (10 atoms, 32 k-points, with a search for the band edges over many further k-points): 14 s on 16 vCPUs (AMD EPYC).", "Together these used 7.1 vCPU-minutes."]}}